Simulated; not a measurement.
{"formula": "AgGaO2", "space_group": "R-3m", "property": "point defect", "of": {"defect": "Ga on Ag's site"}, "method": {"name": "HSE06 supercell at one k-point, with the atoms relaxed from where r²SCAN left them after a search in PBEsol, and corrected for its size, with r²SCAN's changes of energy in a larger supercell of 140 atoms", "program": "VASP 6.6.1, with our DFT code for the band gap and the permittivities, and pydefect 0.10.1 for the correction", "known_error": "This sort of defect wasn't checked systematically, but donors' levels deeper than 0.1 eV were 0.3 eV from measured ones on average, and anion vacancies' 0.5 eV; those tests had no larger supercell and no relaxation in the hybrid."}, "notes": ["Charges from +2 to 0 were calculated, in a supercell of 72 atoms whose images lie 9.7 Å apart. There, at one mean-value k-point, away from Γ, VASP relaxed eleven defect structures with PBEsol, and then, with r²SCAN, the best at each charge that the defect held. A relaxation stops, often at its first step in the second functional, once it is predicted to gain under 4 meV more in the first or 8 meV in the second, and that gain is counted. One that runs out of steps may have up to 50 meV left. The size correction (after Kumagai and Oba) uses a static permittivity of 8.3 to 11.8 by axis.", "Only the nearest neighbours are listed, so longer bonds may be left out.", "The remaining notes are on the crystal's structure and ground state.", "r²SCAN puts Cu's and Ag's filled d levels too high, so such a compound's gap is typically 0.8 to 1.5 eV too narrow, and can close."], "caution": "Some of these results are doubtful; see the notes after them.", "values": {"host_band_gap_eV": 2.02, "stable_charges": [2, 1, 0], "further_charges_may_be_stable": true, "transition_levels": [{"charges": "+2/+1", "above_valence_band_eV": 0.91, "below_conduction_band_eV": 1.1}, {"charges": "+1/0", "above_valence_band_eV": 1.02, "below_conduction_band_eV": 1.0}], "capture_of_a_carrier": {"charge_before": 0, "captures": "hole", "zero_phonon_line_eV": 1.02, "relaxation_energy_eV": 0.53, "mean_phonon_energy_meV": 47, "huang_rhys_factor": 11.3, "classical_barrier_to_nonradiative_capture_eV": 0.11, "emission_peak_if_radiative_eV": 0.48, "emission_width_at_300_K_eV": 0.44}}, "structure": {"cell": {"a": 2.984, "c": 18.626}, "sites": [["Ag", "3a", 0, 0, 0], ["Ga", "3b", 0, 0, 0.5], ["O", "6c", 0, 0, 0.1128]], "relaxed_in": "r²SCAN", "starting_structure": "a calculated one from the Open Quantum Materials Database"}, "ground_state": {"method": "r²SCAN", "program": "our DFT code", "energy_above_hull_meV_per_atom": 0, "magnetic_order": "none"}, "notes_on_the_results": {"notes": ["VASP then relaxed the perfect cell and three of the defect's structures in HSE06, on the same lattice. The perfect cell's atoms hardly moved. The valence-band top is the perfect cell's highest level, moved by r²SCAN's step from its k-point to the true top, and the gap of 2.0 eV is HSE06's by our DFT code.", "With r²SCAN, VASP also relaxed the states that are stable or nearly so in a larger supercell, of 140 atoms whose images lie 12.9 Å apart, and corrected them likewise. That changed their energies by −0.05 eV at +2, −0.06 eV at +1 and −0.09 eV at 0. HSE06 wasn't run in that cell, and its energies at those charges are given the same changes.", "As the Fermi level rises through the gap, the defect's charge goes from +2 to +1, then 0. (+2/+1) lies 0.91 eV above the valence-band top and 1.10 eV below the conduction-band bottom. (+1/0) lies 1.02 eV above the valence-band top and 1.00 eV below the conduction-band bottom. No negative state was found to be stable in the gap.", "Counting from the valence-band top, the study from r²SCAN's energies, in the same gap, has (+2/+1) at 0.88 eV; (+1/0) at 1.12 eV.", "At a charge of +2, it has 2 O at 1.78 Å, where Ag had 2 O at 2.10 Å. At a charge of +1, with one unpaired electron and 56% of the atoms' spin on one Ga and two O, it has 2 O at 1.96 Å, where Ag had 2 O at 2.10 Å. At a charge of 0, it has 2 O at 2.14 Å, where Ag had 2 O at 2.10 Å.", "The defect's own relaxation in HSE06 gained 0.04 eV at +2, 0.04 eV at +1 and 0.00 eV at 0.", "At a charge of 0 the defect can capture a hole from the valence-band top, which frees 1.02 eV. The atoms then move, by 2.8 amu^½ Å in mass-weighted distance, and give 0.53 eV to phonons, so the emission peaks at 0.48 eV. Of that relaxation, 0.16 eV is the correction for the cell's size, mostly for the ions' polarisation beyond it. The motion and its forces are only those within the cell. By the forces that set off that motion, the phonons' mean energy is 47 meV, and so the Huang–Rhys factor is 11. That makes the band 0.37 eV wide at half its height in the cold, and 0.44 eV at 300 K. The two states' parabolas cross 0.11 eV up, which is the classical barrier to capture without light. Any error in HSE06's gap passes into these energies. Stiff modes rule the phonons' mean energy, so the Huang–Rhys factor is a lower bound. In our one test, HSE06 put the emission of C in GaN 0.6 eV too low.", "No run was made at a negative charge, since the search stops where PBEsol shows no level of the defect's own for more electrons, so such a state isn't ruled out.", "The charge +1 is stable by only 0.05 eV, which is within this method's error, so it may not be stable at all."]}, "run_times": {"this_property": ["Our DFT code, r²SCAN single point (4 atoms, 256 k-points): 5 s on 4 vCPUs (AMD EPYC).", "Our DFT code, HSE06 single point with band energies (4 atoms, 432 k-points, bands at 1 k-point): 19 s on 16 vCPUs (AMD EPYC).", "Our DFT code, r²SCAN single point with band energies (4 atoms, 400 k-points, bands at 4 k-points): 6 s on 4 vCPUs (AMD EPYC).", "Our DFT code, r²SCAN DFPT Γ-point phonons, permittivity and Born charges with their ground state (4 atoms, 432 k-points, further k-points of its own for the field's response): 28 s on 4 vCPUs (AMD EPYC).", "pydefect, finite-size charge corrections, 15 runs: 2 to 4 s each on 4 vCPUs (Intel Xeon), summing to 33 s.", "Its runs, timed or not, include those on the perfect crystal, and the semilocal search for the defect's structures."]}}